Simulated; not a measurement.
{"formula": "Ba2ThUS6", "space_group": "P2_1/c", "property": "magnetic ground state among collinear orders", "method": {"name": "r²SCAN+rVV10", "program": "dft", "known_error": "On compounds of Ce, Yb and the actinides in our tests, it told rightly whether a magnet has a net moment or is an antiferromagnet in 29 of 41, and gave moments to 30 of 43 that have no magnetic order. Its competing phases and elements may have used any of our builds. Put on one zero, their energies agreed within 0.13 meV per atom in nine of ten, but about one magnetic run in fifty ended in another state."}, "notes": ["The moments are spins alone, and a site's is that within a sphere whose radius is about 0.4 of its atom's shortest bond.", "The values with spin–orbit coupling rest on a further run, with no atom moved and the spins started along c. All the others leave it out. A small change in an actinide's spin doesn't show that the coupling matters little.", "A partly filled 5f shell has several states in r²SCAN, and a calculation can end in one that is up to 0.1 eV per atom above the lowest, with another gap and another ranking of the magnetic orders.", "The moments on uranium are the spins alone, without the orbital moment, which opposes the spin and is usually as large or larger. The real moments on uranium, and their order, may be quite different, or they may vanish.", "r²SCAN puts the filled 5f levels of uranium too high and the empty ones too low, so the real gap may be much wider than r²SCAN's.", "With spin–orbit coupling a gap in r²SCAN+rVV10 is usually too narrow, so it needn't be nearer the real one than the gap without."], "caution": "Some of these results are doubtful; see the notes after them.", "structure": {"cell": {"a": 7.252, "b": 7.61, "c": 12.705, "beta": 124.62}, "sites": [["Ba", "4e", 0.2706, 0.067, 0.7505], ["Th", "2a", 0, 0, 0], ["U", "2d", 0.5, 0, 0.5], ["S", "4e", 0.155, 0.0289, 0.2534], ["S", "4e", 0.2526, 0.698, 0.0517], ["S", "4e", 0.3576, 0.2023, 0.0509]], "relaxed_in": "r²SCAN+rVV10", "starting_structure": "a calculated one from the Alexandria database"}, "values": {"magnetic_order": "ferromagnetic", "kind_of_order_is_decided_in_this_method": false, "net_moment_μB_per_formula_unit": 2.0, "magnetisation_T": 0.081, "site_moments_μB": {"U": 1.9}, "with_spin_orbit": {"sizes_of_spin_moments_μB": {"U": 1.76}, "net_spin_moment_μB_per_formula_unit": 1.88}, "without_it_on_the_same_k_points": {"sizes_of_spin_moments_μB": {"U": 1.9}, "net_spin_moment_μB_per_formula_unit": 2.0}, "list_of_orders": [{"order": "parallel spins", "energy_meV_per_magnetic_atom": 0}, {"order": "spins opposed in none of the U–U pairs at 7.25 Å and half at 7.40 Å", "energy_meV_per_magnetic_atom": 0.1}, {"order": "spins opposed in all of the U–U pairs at 7.25 Å and all at 7.40 Å", "energy_meV_per_magnetic_atom": 0.1}, {"order": "spins opposed in all of the U–U pairs at 7.25 Å and none at 7.40 Å", "energy_meV_per_magnetic_atom": 0.1}]}, "ground_state": {"method": "r²SCAN+rVV10", "program": "dft", "energy_above_hull_meV_per_atom": 37}, "notes_on_the_results": {"notes": ["By their coarse meshes of k-points, the list's energies can be several meV off.", "The magnetic order is undecided, since the lowest states are too close to rank with confidence. One of them has opposed spins and no net moment, and the values are for another. The spins lie 7.3 Å or more apart and hardly couple, so they would be paramagnetic at all but the lowest temperatures.", "This is the lowest state found from seven collinear starts. The list's distances and energies, per U, are from rougher runs with fewer k-points, on the structure relaxed from parallel spins. With the full k-points, and relaxed only where that promised a gain, the best other state of short period (spins opposed in all of the pairs at 7.25 Å and all at 7.40 Å) lies 0.1 meV per U higher. An order that turns over less often, as with two layers up and two down, or unevenly, as with one spin in four, lies closer to parallel spins, at +0.1 meV per U with the full k-points, but isn't counted as the best other state. The gap depends on the order: in r²SCAN+rVV10 and on the same k-points, another state, with opposed spins and no net moment, has a gap that is 0.09 eV wider. In the rougher runs, an opposed order at +0.1 meV per U has a gap in r²SCAN+rVV10 that is 0.14 eV wider than parallel spins'. The list leaves out further states, from +0.3 up."]}}